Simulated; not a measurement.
{"formula": "CuGaO2", "space_group": "R-3m", "property": "the optical frequencies, with the atoms that move in each", "method": {"name": "lattice dynamics at Γ, starting from the crystal as relaxed in optB88-vdW", "program": "VASP 6.6.1", "run_in": "optB88-vdW", "as_run": ["VASP calculated the vibrations at Γ from displacements in optB88-vdW, for the relaxed crystal."], "in_general": "The harmonic frequencies at the zone centre of the primitive cell are calculated in the ground state's own method and magnetic order, for a metal or an insulator. They leave out the longitudinal shift, anharmonicity and the rest of the zone, so they can't show that a crystal is stable. Against 15 or more crystals' measurements, r²SCAN's and HSE06's highest frequency was typically 2 or 3% off, more if soft. Our DFT code gives the force constants, or VASP the forces on displaced atoms, from which our own scripts take them. The scripts impose the crystal's symmetry and the acoustic sum rule, and find the modes."}, "notes": ["VASP calculated the vibrations at Γ from displacements in optB88-vdW, for the relaxed crystal."], "values": {"lowest_optical_vibration_at_Γ_in_cm⁻¹": 128, "highest_vibration_at_Γ_without_the_longitudinal_shift_in_cm⁻¹": 686}, "structure": {"cell": {"a": 3.007, "c": 17.308}, "sites": [["Cu", "3a", 0, 0, 0], ["Ga", "3b", 0, 0, 0.5], ["O", "6c", 0, 0, 0.1078]], "relaxed_in": "optB88-vdW", "starting_structure": "a calculated one from the Materials Project"}, "notes_on_the_results": {"notes": ["Optical vibrations at Γ in cm⁻¹, each with the element that has the largest share of its kinetic energy: 128 (×2, 60% Cu), 335 (52% Ga), 351 (×2, 100% O), 367 (×2, 76% O), 596 (80% O), 686 (100% O). In a polar crystal these are the transverse frequencies.", "Each element's frequency in cm⁻¹, if one of its atoms moved in every primitive cell, all in step, with the other atoms held, as a root mean square over sites and directions: Cu 207, Ga 224 and O 449. That leaves out the forces between an atom and its own copies, the nearest 3.0 Å away, so an atom that moved alone could be far faster. The root mean square of all the frequencies at Γ, with the three acoustic ones as zero, is 352 cm⁻¹."]}, "run_times": {"this_calculation": ["VASP, optB88-vdW forces in one displaced cell for Γ phonons, 4 runs (4 atoms, 432 k-points): 46 to 60 s each on 16 vCPUs, summing to 3.5 min."]}}